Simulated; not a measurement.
{"formula": "YRuGa2", "space_group": "Pnma", "property": "Mössbauer parameters", "of": {"nucleus": "99Ru"}, "method": {"name": "r²SCAN", "program": "dft", "known_error": "In our tests its isomer shifts missed 11 measured ones by 0.06 mm/s on average, of a range of 1.9."}, "notes": ["The parameters are for atoms at rest. Velocities are for the γ ray of 89.4 keV. The coupling is eQVzz, for the excited level's tabulated quadrupole moment Q of +231 mb (Stone, IAEA, INDC(NDS)-0833, 2021).", "The isomer shift is against Ru metal, from the density at the nucleus by a straight line that is fitted to the measured shifts of 11 sites. Four of those are complex ions, which we calculated in salts of our own choice. We haven't compared this nucleus's calculated couplings with measured ones."], "structure": {"cell": {"a": 7.393, "b": 6.787, "c": 5.9}, "sites": [["Y", "4c", 0.0423, 0.25, 0.1076], ["Ru", "4c", 0.3624, 0.25, 0.8436], ["Ga", "8d", 0.1571, 0.0544, 0.5894]], "relaxed_in": "r²SCAN", "starting_structure": "a calculated one from the Alexandria database"}, "values": {"sites": {"Ru": {"isomer_shift_mm_per_s": -0.32, "quadrupole_coupling_mm_per_s": 0.39, "Vzz_1e21_V_per_m2": 5.04, "asymmetry": 0.4, "Vzz_axis": "at 65° to its shortest bond (to Ga)"}}}, "ground_state": {"method": "r²SCAN", "program": "dft", "energy_above_hull_meV_per_atom": 5, "magnetic_order": "none"}, "notes_on_the_results": {"notes": ["By Löwdin's projections, Ru's d orbitals hold 7.54 electrons, and dxy + dx²−y² − (dxz + dyz)/2 − dz² is −0.18, with z along the axis of Vzz. These counts move charge from anions to cations, so they compare only between sites with like neighbours, and to about 0.03 electron. A positive imbalance makes Vzz more positive, but uneven p orbitals, which aren't counted, often outweigh it."]}, "run_times": {"this_property": ["r²SCAN single point with electric field gradients, 2 runs (16 atoms): 12 s (300 k-points) and 26 s (672 k-points) on 16 vCPUs (AMD EPYC).", "r²SCAN single point (16 atoms, 300 k-points): 21 s on 16 vCPUs (AMD EPYC).", "Together these used 16 vCPU-minutes."]}}